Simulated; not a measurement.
{"formula": "BaPtIn4", "space_group": "Cmcm", "property": "Bader charges", "method": {"name": "r²SCAN, with Bader's analysis of the density", "program": "our DFT code", "known_error": "In our tests on over 100 crystals, our DFT code's and VASP's mean charges of an element differed by 0.01 e in the median, and by about 0.3 e at most, in perchlorates, where our DFT code's match a calculation with all the electrons."}, "notes": ["Sites are numbered by element in the order of the structure's list, and are given only where an element's atoms differ by 0.05 e or more.", "A Bader charge is not an oxidation state: in a salt it's usually smaller, and in an alloy it also counts how the atoms share the space.", "Our own script averages the atoms' charges, and gives any maximum of the density on a bond between two like atoms of a non-metal or metalloid to those atoms.", "Electrons between the atoms, as in an electride, count as an atom's unless the density has a maximum there.", "The values leave out spin–orbit coupling."], "values": {"mean_charges_e": {"Ba": 1.17, "Pt": -1.4, "In": 0.06}, "charges_of_unlike_sites_e": {"In1": -0.33, "In2": 0.02, "In3": 0.27}, "mean_basin_volumes_Å3": {"Ba": 26.6, "Pt": 26.3, "In": 25.7}}, "structure": {"cell": {"a": 4.683, "b": 17.734, "c": 7.496}, "sites": [["Ba", "4c", 0, 0.3792, 0.25], ["Pt", "4c", 0, 0.7233, 0.25], ["In", "4a", 0, 0, 0], ["In", "4c", 0, 0.5725, 0.25], ["In", "8f", 0, 0.1882, 0.0513]], "relaxed_in": "r²SCAN", "starting_structure": "a calculated one from the Alexandria database"}, "ground_state": {"method": "r²SCAN", "program": "our DFT code", "energy_above_hull_meV_per_atom": 18, "magnetic_order": "none"}, "run_times": {"this_property": ["Our DFT code, r²SCAN single point with Bader charges (12 atoms, 360 k-points): 17 s on 16 vCPUs (AMD EPYC)."]}}